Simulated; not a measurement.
{"formula": "CaCoP2O7", "space_group": "P-1", "property": "magnetic ground state among collinear orders", "method": {"name": "r²SCAN+U (U = 2.3 eV on Co)", "program": "dft", "known_error": "On oxides and halides with a U in our tests, it told rightly whether a magnet has a net moment or is an antiferromagnet in 158 of 184, missed measured ordered moments by 0.3 μB on average, and gave an order to 10 of 11 that really have none."}, "notes": ["The moments are spins alone, and a site's is that within a sphere whose radius is about 0.4 of its atom's shortest bond.", "A label such as O1 counts that element's sites, in the structure's order.", "In our tests on oxides, the gap in r²SCAN with a U missed measured ones by 0.5 eV on average, and was about as often too wide as too narrow."], "caution": "Some of these results are doubtful; see the notes after them.", "structure": {"cell": {"a": 6.564, "b": 6.544, "c": 6.463, "alpha": 96.83, "beta": 87.56, "gamma": 114.02}, "sites": [["Ca", "2i", 0.1915, 0.2367, 0.3695], ["Co", "2i", 0.225, 0.6, 0.8505], ["P", "2i", 0.2544, 0.7334, 0.3585], ["P", "2i", 0.3251, 0.1383, 0.873], ["O", "2i", 0.1326, 0.5526, 0.1777], ["O", "2i", 0.1383, 0.8821, 0.4383], ["O", "2i", 0.1508, 0.8992, 0.8786], ["O", "2i", 0.2565, 0.2929, 0.7643], ["O", "2i", 0.3026, 0.6132, 0.5267], ["O", "2i", 0.4328, 0.2485, 0.0856], ["O", "2i", 0.4821, 0.8991, 0.2699]], "relaxed_in": "r²SCAN+U (U = 2.3 eV on Co)", "starting_structure": "a calculated one from the Materials Project"}, "values": {"magnetic_order": "antiferromagnetic", "kind_of_order_is_decided_in_this_method": true, "net_moment_μB_per_formula_unit": 0.0, "site_moments_μB": {"Co": [2.66, -2.66], "O1": [0.04, -0.04]}, "list_of_orders": [{"order": "the ground state's order (spins opposed in none of the Co–Co pairs at 3.34 Å, none at 4.85 Å, all at 5.19 Å and all at 5.25 Å)", "energy_meV_per_magnetic_atom": -2.7}, {"order": "spins opposed in all of the Co–Co pairs at 3.34 Å, none at 4.85 Å, all at 5.19 Å and all at 5.25 Å", "energy_meV_per_magnetic_atom": -2.3}, {"order": "spins opposed in none of the Co–Co pairs at 3.34 Å, all at 4.85 Å, none at 5.19 Å and all at 5.25 Å", "energy_meV_per_magnetic_atom": -2.1}, {"order": "spins opposed in all of the Co–Co pairs at 3.34 Å, none at 4.85 Å, all at 5.19 Å and none at 5.25 Å", "energy_meV_per_magnetic_atom": -1.8}, {"order": "parallel spins", "energy_meV_per_magnetic_atom": 0}]}, "ground_state": {"method": "r²SCAN+U", "program": "dft", "energy_above_hull_meV_per_atom": 5}, "notes_on_the_results": {"notes": ["By their coarse meshes of k-points, the list's energies can be several meV off.", "The crystal's relaxation moved far from the starting structure.", "The crystal lies 5 meV per atom above another structure of this formula, one built by analogy with a form of CaCuP₂O₇, in space group P2_1/c.", "Spins are parallel out to 4.85 Å, and opposed in all of the Co–Co pairs at 5.19 Å and in all at 5.25 Å. The spins form alternating (011) layers, 4.1 Å apart.", "This is the lowest state found from 22 collinear starts. The list's distances and energies, per Co, are from rougher runs with fewer k-points, on the structure relaxed from parallel spins. With the full k-points, and relaxed only where that promised a gain, this state lies 1.4 meV per Co below parallel spins. The list leaves out further states, from −1.7 up.", "The electrons with a U may settle in several states, and this is the lowest that a search found in this cell."]}}